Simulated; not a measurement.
{"formula": "Mn3Cr3O8", "space_group": "C2/m", "property": "effective masses", "method": {"name": "r²SCAN+U without spin–orbit coupling or phonons, as the bare bands' conductivity masses, averaged over each edge's carriers at 300 K", "program": "The DFT code and BoltzTraP2 26.3.1", "known_error": "We have no test on magnets, whose masses depend strongly on the functional and the U."}, "notes": ["A carrier's mass is the harmonic mean over directions.", "The distance to the next band is the least at one k-point, among the states within 0.1 eV of the edge.", "A density-of-states mass is that of one band with both spins which would hold as many carriers.", "The moments are held in their order, which a real crystal may have lost at 300 K. Another order, even of nearly the same energy, can halve or double a heavy mass.", "These masses can depend strongly on the U, and with the same U two codes differed by a quarter in one of our tests. Real carriers in such a crystal may hop as small polarons, which are left out.", "Coordinates of k are in the reciprocal axes of the conventional cell.", "The remaining notes are on the crystal's structure and ground state.", "In our tests on oxides, the gap in r²SCAN with a U missed measured ones by 0.5 eV on average, and was about as often too wide as too narrow.", "r²SCAN+U can choose the wrong magnetic order, or give one to a crystal that really has none.", "With a U, an order of the d orbitals can distort a crystal far more than it really does."], "caution": "Some of these results are doubtful; see the notes after them.", "values": {"electron_mass_mₑ": 2.0, "electron_masses_by_direction_mₑ": {"at 4° from c": 1.0, "along b": 2.7, "at 4° from the normal to the bc plane": 6.3}, "electron_density_of_states_mass_mₑ": 2.1, "effective_density_of_conduction_states_at_300_K_per_cm3": 7.7e+19, "conduction_bottom_at": "near k = (0, 0.44, 0.5)", "distance_to_the_next_conduction_band_of_its_spin_eV": 1.46, "distance_to_the_conduction_bottom_of_the_other_spin_eV": 1.31, "hole_mass_mₑ": 2.2, "hole_masses_by_direction_mₑ": {"at 21° from the normal to the ab plane": 1.0, "along b": 2.7, "along [10−1]": 33}, "hole_density_of_states_mass_mₑ": 2.5, "effective_density_of_valence_states_at_300_K_per_cm3": 9.8e+19, "valence_top_at": "zone-boundary point k = (1, 0, −0.5)", "distance_to_the_next_valence_band_of_its_spin_eV": 0.7, "distance_to_the_valence_top_of_the_other_spin_eV": 0.33}, "structure": {"cell": {"a": 10.342, "b": 5.977, "c": 5.905, "beta": 123.6}, "sites": [["Mn", "2a", 0, 0, 0], ["Mn", "4i", 0.3796, 0, 0.1235], ["Cr", "2c", 0, 0, 0.5], ["Cr", "4f", 0.25, 0.25, 0.5], ["O", "4i", 0.2326, 0, 0.7088], ["O", "4i", 0.2538, 0, 0.2843], ["O", "8j", 0.0177, 0.2195, 0.2602]], "relaxed_in": "r²SCAN+U (U = 1.7 eV on Mn and 1 eV on Cr)", "starting_structure": "a calculated one from the Materials Project"}, "ground_state": {"method": "r²SCAN+U", "program": "dft", "energy_above_hull_meV_per_atom": 10, "magnetic_order": "ferrimagnetic"}, "notes_on_the_results": {"notes": ["The gap of these bands, 0.98 eV, is well under HSE06's, 2.49, but HSE06 can overstate the gaps of such compounds, so either may be the nearer.", "The remaining notes are on the crystal's structure and ground state.", "The crystal's relaxation began in space group R-3m with 14 atoms in the primitive cell, and didn't keep that symmetry.", "Against the structure on which the magnetic orders were first compared, the lowest one's relaxation strains the crystal by up to 2.2% and shifts atoms by up to 0.12 Å."]}, "run_times": {"this_property": ["r²SCAN+U single point with band energies, 6 runs (14 atoms, 294 k-points, spin-polarised): from 20 s (bands at 100 k-points) to 67 s (bands at 320 k-points) on 16 vCPUs, summing to 3.1 min.", "BoltzTraP2, band interpolation and Boltzmann transport (14 atoms, 3 bands, 611 irreducible k-points): 6 s on 4 vCPUs (Intel Xeon).", "Together these used 50 vCPU-minutes."]}}